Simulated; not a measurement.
{"material": "amorphous La₀.₇Ca₀.₃O₁.₃₅ on GaN", "family": "amorphous insulators on GaN and silicon carbide", "design": {"channel": "GaN", "host": "La", "guest": "Ca", "share": 0.3, "nitrogen": 0}, "what": "one periodic stack of amorphous La₀.₇Ca₀.₃O₁.₃₅ and GaN(0001), with two interfaces", "formula": "Ca13Ga120La30H18N120O67", "method": "Quenched from the melt with the learned potential PET-MAD, and partly relaxed in r²SCAN with the channel's inner planes held. The barriers use this stack's line-up, HSE06 edges for the channel, and dielectric-dependent PBE0 edges for the vibrating glass. The channel is two mirrored halves, whose backs are capped with hydrogen and face each other across a gap.", "check_against_measurements": {"summary": "Barriers for holes were compared with 18 photoemission values from three groups, mostly of simple oxides on GaN. A change of insulator within one group's values was 0.63 eV off, against 1.03 eV for predicting no change, but among the metal oxides alone it was hardly better than predicting no change. Barriers for electrons failed the same check (1.6 eV off, no better than no change), and oxynitrides, the interface's own dipole and the other properties are unchecked.", "properties": {"barrier for holes": {"bar": "missed, with an error in a change of 0.63 eV, where 0.5 was allowed and predicting no change gives 1.03", "least_change_taken_as_resolved": "0.65 eV"}}, "failed": {"barrier for electrons": "an error in a change of 1.63 eV, against a bar of 0.50 and 1.60 for predicting no change"}}, "known_limit": "Against 12 measured cases on GaN and SiC, ten of this method's conduction edges were within about 0.8 eV, as often high as low. MgO's was about 3 eV too low, and that of an oxide of Al and Ti 1.5 eV too high. So a change in the barrier for electrons between insulators was no better than predicting none.", "caveats": ["By our own rule, a cell is partly crystallised if its cations' strongest Bragg peak is over half a perfect crystal's. Glassy ones have 0.15 to 0.4 of it, and some lie between.", "The hybrid's gaps of these glasses can miss those of real films by about 2 eV either way. Silica's is 9.9 eV against a measured 8.9 (Afanas'ev and Stesmans, 2000), and MgO's barriers on GaN are 2.3 eV for holes and 0.1 for electrons, against a measured 1.2 and 2.8 (Supardan and colleagues, 2019)."], "against_photoemission": "This very pair wasn't compared. In the check's La₂O₃ on GaN, the barrier for holes is 0.97 eV below one group's measured value. This design may miss by another amount.", "quench_ps": 13.8, "partly_crystallised": false, "strongest_bragg_peak_of_the_cations": 0.435, "barriers_ev": {"electrons": 1.754, "holes": 0.03}, "r2scan_gap_at_one_k_point_ev": 1.482, "largest_force_left_ev_angstrom": 0.09, "structure_from_learned_potential": {"lattice_angstrom": [[9.567, 5.524, 0.0], [-9.567, 5.524, 0.0], [0.0, 0.0, 49.38]], "sites_fractional": [["Ga", 0.0082, 0.5021, 0.5701], ["Ga", 0.1769, 0.8372, 0.571], ["Ga", 0.0057, 0.0144, 0.567], ["Ga", 0.1524, 0.3145, 0.5661], ["Ga", 0.3446, 0.6675, 0.5694], ["Ga", 0.3411, 0.1767, 0.5689], ["Ga", 0.4962, 0.4955, 0.5593], ["Ga", 0.6615, 0.8292, 0.5604], ["Ga", 0.5178, 0.0066, 0.5691], ["Ga", 0.675, 0.3376, 0.5701], ["Ga", 0.8368, 0.6683, 0.5731], ["Ga", 0.8505, 0.1685, 0.5672], ["N", 0.176, 0.6694, 0.5567], ["N", 0.3456, 0.0079, 0.5574], ["N", 0.1754, 0.1651, 0.5527], ["N", 0.3246, 0.4894, 0.5554], ["N", 0.4998, 0.8346, 0.5532], ["N", 0.5088, 0.3354, 0.5539], ["N", 0.6677, 0.6642, 0.5555], ["N", 0.8303, 0.994, 0.5541], ["N", 0.6828, 0.1748, 0.5558], ["N", 0.8416, 0.5076, 0.557], ["N", 0.0033, 0.8394, 0.5586], ["N", 0.0029, 0.3378, 0.5534], ["Ga", 0.1671, 0.6669, 0.5167], ["Ga", 0.3345, 0.0006, 0.5169], ["Ga", 0.1685, 0.1666, 0.5142], ["Ga", 0.3295, 0.499, 0.5148], ["Ga", 0.4976, 0.8339, 0.5142], ["Ga", 0.5009, 0.3302, 0.5145], ["Ga", 0.6697, 0.6667, 0.5141], ["Ga", 0.8346, 0.0014, 0.514], ["Ga", 0.6687, 0.1681, 0.5161], ["Ga", 0.8347, 0.5008, 0.517], ["Ga", 0.001, 0.8336, 0.5171], ["Ga", 0.9998, 0.3348, 0.5146], ["N", 0.0, 0.5, 0.5026], ["N", 0.1667, 0.8333, 0.5026], ["N", 0.0, 0.0, 0.5026], ["N", 0.1667, 0.3333, 0.5026], ["N", 0.3333, 0.6667, 0.5026], ["N", 0.3333, 0.1667, 0.5026], ["N", 0.5, 0.5, 0.5026], ["N", 0.6667, 0.8333, 0.5026], ["N", 0.5, 0.0, 0.5026], ["N", 0.6667, 0.3333, 0.5026], ["N", 0.8333, 0.6667, 0.5026], ["N", 0.8333, 0.1667, 0.5026], ["Ga", 0.0, 0.5, 0.463], ["Ga", 0.1667, 0.8333, 0.463], ["Ga", 0.0, 0.0, 0.463], ["Ga", 0.1667, 0.3333, 0.463], ["Ga", 0.3333, 0.6667, 0.463], ["Ga", 0.3333, 0.1667, 0.463], ["Ga", 0.5, 0.5, 0.463], ["Ga", 0.6667, 0.8333, 0.463], ["Ga", 0.5, 0.0, 0.463], ["Ga", 0.6667, 0.3333, 0.463], ["Ga", 0.8333, 0.6667, 0.463], ["Ga", 0.8333, 0.1667, 0.463], ["N", 0.1667, 0.6667, 0.45], ["N", 0.3333, 1.0, 0.45], ["N", 0.1667, 0.1667, 0.45], ["N", 0.3333, 0.5, 0.45], ["N", 0.5, 0.8333, 0.45], ["N", 0.5, 0.3333, 0.45], ["N", 0.6667, 0.6667, 0.45], ["N", 0.8333, 1.0, 0.45], ["N", 0.6667, 0.1667, 0.45], ["N", 0.8333, 0.5, 0.45], ["N", 0.0, 0.8333, 0.45], ["N", 1.0, 0.3333, 0.45], ["Ga", 0.1667, 0.6667, 0.4104], ["Ga", 0.3333, 1.0, 0.4104], ["Ga", 0.1667, 0.1667, 0.4104], ["Ga", 0.3333, 0.5, 0.4104], ["Ga", 0.5, 0.8333, 0.4104], ["Ga", 0.5, 0.3333, 0.4104], ["Ga", 0.6667, 0.6667, 0.4104], ["Ga", 0.8333, 1.0, 0.4104], ["Ga", 0.6667, 0.1667, 0.4104], ["Ga", 0.8333, 0.5, 0.4104], ["Ga", 0.0, 0.8333, 0.4104], ["Ga", 1.0, 0.3333, 0.4104], ["N", 0.0, 0.5, 0.3974], ["N", 0.1667, 0.8333, 0.3974], ["N", 0.0, 0.0, 0.3974], ["N", 0.1667, 0.3333, 0.3974], ["N", 0.3333, 0.6667, 0.3974], ["N", 0.3333, 0.1667, 0.3974], ["N", 0.5, 0.5, 0.3974], ["N", 0.6667, 0.8333, 0.3974], ["N", 0.5, 0.0, 0.3974], ["N", 0.6667, 0.3333, 0.3974], ["N", 0.8333, 0.6667, 0.3974], ["N", 0.8333, 0.1667, 0.3974], ["Ga", 0.0, 0.5, 0.3578], ["Ga", 0.1667, 0.8333, 0.3578], ["Ga", 0.0, 0.0, 0.3578], ["Ga", 0.1667, 0.3333, 0.3578], ["Ga", 0.3333, 0.6667, 0.3578], ["Ga", 0.3333, 0.1667, 0.3578], ["Ga", 0.5, 0.5, 0.3578], ["Ga", 0.6667, 0.8333, 0.3578], ["Ga", 0.5, 0.0, 0.3578], ["Ga", 0.6667, 0.3333, 0.3578], ["Ga", 0.8333, 0.6667, 0.3578], ["Ga", 0.8333, 0.1667, 0.3578], ["N", 0.1667, 0.6667, 0.3449], ["N", 0.3333, 1.0, 0.3449], ["N", 0.1667, 0.1667, 0.3449], ["N", 0.3333, 0.5, 0.3449], ["N", 0.5, 0.8333, 0.3449], ["N", 0.5, 0.3333, 0.3449], ["N", 0.6667, 0.6667, 0.3449], ["N", 0.8333, 1.0, 0.3449], ["N", 0.6667, 0.1667, 0.3449], ["N", 0.8333, 0.5, 0.3449], ["N", 0.0, 0.8333, 0.3449], ["N", 1.0, 0.3333, 0.3449], ["H", 0.3333, 1.0, 0.3242], ["H", 0.1667, 0.1667, 0.3242], ["H", 0.3333, 0.5, 0.3242], ["H", 0.5, 0.8333, 0.3242], ["H", 0.6667, 0.6667, 0.3242], ["H", 0.6667, 0.1667, 0.3242], ["H", 0.8333, 0.5, 0.3242], ["H", 0.0, 0.8333, 0.3242], ["H", 1.0, 0.3333, 0.3242], ["Ga", 0.0046, 0.5017, 0.9993], ["Ga", 0.161, 0.83, 0.9971], ["Ga", 0.9962, 0.9999, 0.9993], ["Ga", 0.1691, 0.3373, 0.0101], ["Ga", 0.3368, 0.6704, 0.9986], ["Ga", 0.3309, 0.1685, 0.9987], ["Ga", 0.5057, 0.502, 0.0012], ["Ga", 0.6681, 0.8351, 0.9978], ["Ga", 0.4943, 0.9985, 0.9967], ["Ga", 0.6638, 0.3273, 0.9996], ["Ga", 0.8299, 0.6626, 0.0097], ["Ga", 0.8338, 0.1676, 0.9986], ["N", 0.1688, 0.6695, 0.0123], ["N", 0.3271, 0.9983, 0.0111], ["N", 0.1633, 0.1653, 0.0135], ["N", 0.3381, 0.504, 0.0134], ["N", 0.5021, 0.8359, 0.0118], ["N", 0.499, 0.3315, 0.0132], ["N", 0.6672, 0.6713, 0.0147], ["N", 0.8327, 0.0013, 0.0125], ["N", 0.6649, 0.1617, 0.0122], ["N", 0.8337, 0.496, 0.013], ["N", 0.9982, 0.8336, 0.0127], ["N", 0.9988, 0.3337, 0.0137], ["Ga", 0.1677, 0.6679, 0.0519], ["Ga", 0.3334, 0.9995, 0.0514], ["Ga", 0.1667, 0.1638, 0.0536], ["Ga", 0.3367, 0.5039, 0.0538], ["Ga", 0.5009, 0.8349, 0.0516], ["Ga", 0.4999, 0.3324, 0.0525], ["Ga", 0.6648, 0.6683, 0.0541], ["Ga", 0.8326, 1.0, 0.052], ["Ga", 0.6656, 0.1645, 0.0518], ["Ga", 0.8331, 0.4964, 0.0535], ["Ga", 0.0031, 0.836, 0.0533], ["Ga", 0.9966, 0.3326, 0.0537], ["N", 0.0, 0.5, 0.0656], ["N", 0.1667, 0.8333, 0.0656], ["N", 0.0, 0.0, 0.0656], ["N", 0.1667, 0.3333, 0.0656], ["N", 0.3333, 0.6667, 0.0656], ["N", 0.3333, 0.1667, 0.0656], ["N", 0.5, 0.5, 0.0656], ["N", 0.6667, 0.8333, 0.0656], ["N", 0.5, 0.0, 0.0656], ["N", 0.6667, 0.3333, 0.0656], ["N", 0.8333, 0.6667, 0.0656], ["N", 0.8333, 0.1667, 0.0656], ["Ga", 0.0, 0.5, 0.1052], ["Ga", 0.1667, 0.8333, 0.1052], ["Ga", 0.0, 0.0, 0.1052], ["Ga", 0.1667, 0.3333, 0.1052], ["Ga", 0.3333, 0.6667, 0.1052], ["Ga", 0.3333, 0.1667, 0.1052], ["Ga", 0.5, 0.5, 0.1052], ["Ga", 0.6667, 0.8333, 0.1052], ["Ga", 0.5, 0.0, 0.1052], ["Ga", 0.6667, 0.3333, 0.1052], ["Ga", 0.8333, 0.6667, 0.1052], ["Ga", 0.8333, 0.1667, 0.1052], ["N", 0.1667, 0.6667, 0.1182], ["N", 0.3333, 1.0, 0.1182], ["N", 0.1667, 0.1667, 0.1182], ["N", 0.3333, 0.5, 0.1182], ["N", 0.5, 0.8333, 0.1182], ["N", 0.5, 0.3333, 0.1182], ["N", 0.6667, 0.6667, 0.1182], ["N", 0.8333, 1.0, 0.1182], ["N", 0.6667, 0.1667, 0.1182], ["N", 0.8333, 0.5, 0.1182], ["N", 0.0, 0.8333, 0.1182], ["N", 1.0, 0.3333, 0.1182], ["Ga", 0.1667, 0.6667, 0.1578], ["Ga", 0.3333, 1.0, 0.1578], ["Ga", 0.1667, 0.1667, 0.1578], ["Ga", 0.3333, 0.5, 0.1578], ["Ga", 0.5, 0.8333, 0.1578], ["Ga", 0.5, 0.3333, 0.1578], ["Ga", 0.6667, 0.6667, 0.1578], ["Ga", 0.8333, 1.0, 0.1578], ["Ga", 0.6667, 0.1667, 0.1578], ["Ga", 0.8333, 0.5, 0.1578], ["Ga", 0.0, 0.8333, 0.1578], ["Ga", 1.0, 0.3333, 0.1578], ["N", 0.0, 0.5, 0.1707], ["N", 0.1667, 0.8333, 0.1707], ["N", 0.0, 0.0, 0.1707], ["N", 0.1667, 0.3333, 0.1707], ["N", 0.3333, 0.6667, 0.1707], ["N", 0.3333, 0.1667, 0.1707], ["N", 0.5, 0.5, 0.1707], ["N", 0.6667, 0.8333, 0.1707], ["N", 0.5, 0.0, 0.1707], ["N", 0.6667, 0.3333, 0.1707], ["N", 0.8333, 0.6667, 0.1707], ["N", 0.8333, 0.1667, 0.1707], ["Ga", 0.0, 0.5, 0.2104], ["Ga", 0.1667, 0.8333, 0.2104], ["Ga", 0.0, 0.0, 0.2104], ["Ga", 0.1667, 0.3333, 0.2104], ["Ga", 0.3333, 0.6667, 0.2104], ["Ga", 0.3333, 0.1667, 0.2104], ["Ga", 0.5, 0.5, 0.2104], ["Ga", 0.6667, 0.8333, 0.2104], ["Ga", 0.5, 0.0, 0.2104], ["Ga", 0.6667, 0.3333, 0.2104], ["Ga", 0.8333, 0.6667, 0.2104], ["Ga", 0.8333, 0.1667, 0.2104], ["N", 0.1667, 0.6667, 0.2233], ["N", 0.3333, 1.0, 0.2233], ["N", 0.1667, 0.1667, 0.2233], ["N", 0.3333, 0.5, 0.2233], ["N", 0.5, 0.8333, 0.2233], ["N", 0.5, 0.3333, 0.2233], ["N", 0.6667, 0.6667, 0.2233], ["N", 0.8333, 1.0, 0.2233], ["N", 0.6667, 0.1667, 0.2233], ["N", 0.8333, 0.5, 0.2233], ["N", 0.0, 0.8333, 0.2233], ["N", 1.0, 0.3333, 0.2233], ["H", 0.3333, 1.0, 0.244], ["H", 0.1667, 0.1667, 0.244], ["H", 0.3333, 0.5, 0.244], ["H", 0.5, 0.8333, 0.244], ["H", 0.6667, 0.6667, 0.244], ["H", 0.6667, 0.1667, 0.244], ["H", 0.8333, 0.5, 0.244], ["H", 0.0, 0.8333, 0.244], ["H", 1.0, 0.3333, 0.244], ["Ca", 0.3369, 0.6925, 0.7404], ["O", 0.5668, 0.0091, 0.6041], ["O", 0.9926, 0.5949, 0.7448], ["O", 0.1923, 0.8351, 0.6074], ["O", 0.9889, 0.807, 0.7891], ["Ca", 0.5891, 0.8528, 0.6315], ["La", 0.7225, 0.5359, 0.8754], ["O", 0.0196, 0.4935, 0.9631], ["O", 0.4454, 0.1267, 0.7961], ["O", 0.5454, 0.3374, 0.8492], ["O", 0.2963, 0.4078, 0.9276], ["O", 0.9977, 0.8489, 0.9022], ["La", 0.5141, 0.4197, 0.7578], ["O", 0.3502, 0.0044, 0.8472], ["O", 0.5555, 0.6506, 0.6582], ["La", 0.5158, 0.3543, 0.9379], ["La", 0.7322, 0.7601, 0.6927], ["O", 0.4702, 0.7122, 0.8319], ["O", 0.1754, 0.3922, 0.8522], ["O", 0.6391, 0.4291, 0.6598], ["O", 0.7329, 0.2193, 0.9016], ["O", 0.4428, 0.1091, 0.6742], ["La", 0.1813, 0.6585, 0.9338], ["La", 0.99, 0.6203, 0.803], ["O", 0.0026, 0.0015, 0.9618], ["La", 0.5361, 0.4864, 0.6278], ["O", 0.633, 0.2931, 0.7565], ["La", 0.3437, 0.4758, 0.69], ["O", 0.3837, 0.1892, 0.9033], ["O", 0.2914, 0.4212, 0.6444], ["O", 0.0901, 0.0091, 0.8454], ["Ca", 0.5601, 0.741, 0.8735], ["La", 0.4592, 0.9221, 0.8162], ["La", 0.2309, 0.6193, 0.6351], ["O", 0.6273, 0.0983, 0.72], ["Ca", 0.297, 0.0051, 0.9361], ["O", 0.5543, 0.5311, 0.9659], ["La", 0.3022, 0.3386, 0.8853], ["O", 0.7663, 0.5487, 0.9217], ["O", 0.4291, 0.4662, 0.8014], ["Ca", 0.53, 0.1485, 0.8746], ["O", 0.3961, 0.8471, 0.6476], ["Ca", 0.1585, 0.2031, 0.6312], ["O", 0.9182, 0.1838, 0.7391], ["O", 0.7546, 0.7439, 0.855], ["Ca", 0.863, 0.7082, 0.7516], ["O", 0.0302, 0.6197, 0.6524], ["O", 0.2069, 0.7099, 0.8247], ["Ca", 0.881, 0.1603, 0.6929], ["Ca", 0.4379, 0.0631, 0.7512], ["Ca", 0.9762, 0.9813, 0.8037], ["O", 0.4197, 0.6691, 0.6026], ["La", 0.3146, 0.1793, 0.8225], ["O", 0.2494, 0.6096, 0.6882], ["La", 0.2665, 0.5223, 0.8161], ["O", 0.0081, 0.162, 0.5918], ["O", 0.6542, 0.5403, 0.7217], ["O", 0.6868, 0.8333, 0.9608], ["O", 0.0198, 0.4682, 0.6058], ["Ca", 0.8411, 0.3893, 0.9351], ["O", 0.7447, 0.8857, 0.7925], ["La", 0.486, 0.9135, 0.6907], ["La", 0.9208, 0.9688, 0.878], ["La", 0.0661, 0.6591, 0.6991], ["O", 0.7061, 0.883, 0.9045], ["La", 0.1655, 0.835, 0.8661], ["O", 0.4767, 0.9923, 0.9594], ["La", 0.2048, 0.0354, 0.6928], ["O", 0.8619, 0.1826, 0.9612], ["O", 0.1301, 0.2157, 0.6935], ["O", 0.6498, 0.3393, 0.6062], ["La", 0.1438, 0.2256, 0.744], ["O", 0.1767, 0.0253, 0.647], ["O", 0.0227, 0.4976, 0.9021], ["O", 0.0391, 0.1903, 0.9005], ["O", 0.3459, 0.6642, 0.962], ["O", 0.9833, 0.8086, 0.6854], ["La", 0.8795, 0.7777, 0.9423], ["O", 0.5173, 0.544, 0.8925], ["La", 0.8315, 0.421, 0.6388], ["O", 0.7263, 0.5452, 0.7868], ["La", 0.7019, 0.9538, 0.7508], ["O", 0.8409, 0.3486, 0.6858], ["La", 0.674, 0.0266, 0.9351], ["O", 0.8079, 0.6646, 0.6096], ["O", 0.8434, 0.883, 0.7316], ["La", 0.9409, 0.3402, 0.8714], ["O", 0.6562, 0.1225, 0.8369], ["O", 0.1198, 0.8095, 0.9599], ["O", 0.1652, 0.1718, 0.7883], ["O", 0.2972, 0.4625, 0.7405], ["Ca", 0.0115, 0.7999, 0.6368], ["La", 0.3908, 0.0451, 0.6283], ["O", 0.2748, 0.8692, 0.715], ["La", 0.8561, 0.3514, 0.7473], ["O", 0.2971, 0.8516, 0.9021], ["La", 0.0946, 0.2294, 0.9453], ["O", 0.9113, 0.3823, 0.7919], ["O", 0.3647, 0.2112, 0.7283], ["O", 0.3374, 0.2265, 0.6042], ["O", 0.6614, 0.312, 0.9632], ["O", 0.541, 0.7706, 0.7194], ["O", 0.3124, 0.1873, 0.9624], ["Ca", 0.4995, 0.6422, 0.9376], ["O", 0.7213, 0.9599, 0.6712], ["La", 0.609, 0.2991, 0.6996], ["La", 0.6509, 0.6738, 0.812], ["La", 0.6824, 0.3076, 0.8119], ["O", 0.8677, 0.4898, 0.846], ["O", 0.4547, 0.8728, 0.7699]]}, "structure_after_r2scan": {"lattice_angstrom": [[9.567, 5.524, 0.0], [-9.567, 5.524, 0.0], [0.0, 0.0, 49.38]], "sites_fractional": [["Ga", 0.005, 0.4994, 0.5707], ["Ga", 0.173, 0.8361, 0.5707], ["Ga", 0.0034, 0.0144, 0.5676], ["Ga", 0.1505, 0.3132, 0.5673], ["Ga", 0.3424, 0.6661, 0.5698], ["Ga", 0.3371, 0.1785, 0.5693], ["Ga", 0.4942, 0.4957, 0.5604], ["Ga", 0.6597, 0.8291, 0.5613], ["Ga", 0.5152, 0.007, 0.5693], ["Ga", 0.6716, 0.3369, 0.5705], ["Ga", 0.8343, 0.6681, 0.5727], ["Ga", 0.8473, 0.1684, 0.568], ["N", 0.1735, 0.6679, 0.5568], ["N", 0.3431, 0.0088, 0.5575], ["N", 0.1716, 0.1646, 0.5526], ["N", 0.3226, 0.4889, 0.5553], ["N", 0.4977, 0.8341, 0.5535], ["N", 0.506, 0.3355, 0.554], ["N", 0.6655, 0.6643, 0.5551], ["N", 0.8282, 0.9943, 0.5543], ["N", 0.6806, 0.1748, 0.5558], ["N", 0.8395, 0.5064, 0.557], ["N", 0.001, 0.8395, 0.558], ["N", 0.0013, 0.3359, 0.5537], ["Ga", 0.1668, 0.6665, 0.5171], ["Ga", 0.3344, 0.0012, 0.5173], ["Ga", 0.1681, 0.1667, 0.5145], ["Ga", 0.329, 0.4985, 0.5152], ["Ga", 0.4975, 0.8338, 0.5146], ["Ga", 0.5008, 0.3307, 0.5149], ["Ga", 0.6691, 0.6665, 0.5145], ["Ga", 0.8343, 0.0013, 0.5145], ["Ga", 0.6689, 0.1684, 0.5164], ["Ga", 0.8346, 0.5007, 0.5173], ["Ga", 0.0005, 0.834, 0.5174], ["Ga", 0.9998, 0.3346, 0.5151], ["N", 0.0, 0.5, 0.5026], ["N", 0.1667, 0.8333, 0.5026], ["N", 0.0, 0.0, 0.5026], ["N", 0.1667, 0.3333, 0.5026], ["N", 0.3333, 0.6667, 0.5026], ["N", 0.3333, 0.1667, 0.5026], ["N", 0.5, 0.5, 0.5026], ["N", 0.6667, 0.8333, 0.5026], ["N", 0.5, 0.0, 0.5026], ["N", 0.6667, 0.3333, 0.5026], ["N", 0.8333, 0.6667, 0.5026], ["N", 0.8333, 0.1667, 0.5026], ["Ga", 0.0, 0.5, 0.463], ["Ga", 0.1667, 0.8333, 0.463], ["Ga", 0.0, 0.0, 0.463], ["Ga", 0.1667, 0.3333, 0.463], ["Ga", 0.3333, 0.6667, 0.463], ["Ga", 0.3333, 0.1667, 0.463], ["Ga", 0.5, 0.5, 0.463], ["Ga", 0.6667, 0.8333, 0.463], ["Ga", 0.5, 0.0, 0.463], ["Ga", 0.6667, 0.3333, 0.463], ["Ga", 0.8333, 0.6667, 0.463], ["Ga", 0.8333, 0.1667, 0.463], ["N", 0.1667, 0.6667, 0.45], ["N", 0.3333, 1.0, 0.45], ["N", 0.1667, 0.1667, 0.45], ["N", 0.3333, 0.5, 0.45], ["N", 0.5, 0.8333, 0.45], ["N", 0.5, 0.3333, 0.45], ["N", 0.6667, 0.6667, 0.45], ["N", 0.8333, 1.0, 0.45], ["N", 0.6667, 0.1667, 0.45], ["N", 0.8333, 0.5, 0.45], ["N", 0.0, 0.8333, 0.45], ["N", 1.0, 0.3333, 0.45], ["Ga", 0.1667, 0.6667, 0.4104], ["Ga", 0.3333, 1.0, 0.4104], ["Ga", 0.1667, 0.1667, 0.4104], ["Ga", 0.3333, 0.5, 0.4104], ["Ga", 0.5, 0.8333, 0.4104], ["Ga", 0.5, 0.3333, 0.4104], ["Ga", 0.6667, 0.6667, 0.4104], ["Ga", 0.8333, 1.0, 0.4104], ["Ga", 0.6667, 0.1667, 0.4104], ["Ga", 0.8333, 0.5, 0.4104], ["Ga", 0.0, 0.8333, 0.4104], ["Ga", 1.0, 0.3333, 0.4104], ["N", 0.0, 0.5, 0.3974], ["N", 0.1667, 0.8333, 0.3974], ["N", 0.0, 0.0, 0.3974], ["N", 0.1667, 0.3333, 0.3974], ["N", 0.3333, 0.6667, 0.3974], ["N", 0.3333, 0.1667, 0.3974], ["N", 0.5, 0.5, 0.3974], ["N", 0.6667, 0.8333, 0.3974], ["N", 0.5, 0.0, 0.3974], ["N", 0.6667, 0.3333, 0.3974], ["N", 0.8333, 0.6667, 0.3974], ["N", 0.8333, 0.1667, 0.3974], ["Ga", 0.0, 0.5, 0.3578], ["Ga", 0.1667, 0.8333, 0.3578], ["Ga", 0.0, 0.0, 0.3578], ["Ga", 0.1667, 0.3333, 0.3578], ["Ga", 0.3333, 0.6667, 0.3578], ["Ga", 0.3333, 0.1667, 0.3578], ["Ga", 0.5, 0.5, 0.3578], ["Ga", 0.6667, 0.8333, 0.3578], ["Ga", 0.5, 0.0, 0.3578], ["Ga", 0.6667, 0.3333, 0.3578], ["Ga", 0.8333, 0.6667, 0.3578], ["Ga", 0.8333, 0.1667, 0.3578], ["N", 0.1667, 0.6667, 0.3449], ["N", 0.3333, 1.0, 0.3449], ["N", 0.1667, 0.1667, 0.3449], ["N", 0.3333, 0.5, 0.3449], ["N", 0.5, 0.8333, 0.3449], ["N", 0.5, 0.3333, 0.3449], ["N", 0.6667, 0.6667, 0.3449], ["N", 0.8333, 1.0, 0.3449], ["N", 0.6667, 0.1667, 0.3449], ["N", 0.8333, 0.5, 0.3449], ["N", 0.0, 0.8333, 0.3449], ["N", 1.0, 0.3333, 0.3449], ["H", 0.3333, 1.0, 0.3242], ["H", 0.1667, 0.1667, 0.3242], ["H", 0.3333, 0.5, 0.3242], ["H", 0.5, 0.8333, 0.3242], ["H", 0.6667, 0.6667, 0.3242], ["H", 0.6667, 0.1667, 0.3242], ["H", 0.8333, 0.5, 0.3242], ["H", 0.0, 0.8333, 0.3242], ["H", 1.0, 0.3333, 0.3242], ["Ga", 0.0007, 0.5019, 0.9991], ["Ga", 0.1624, 0.83, 0.9971], ["Ga", 0.9921, 0.9937, 0.9985], ["Ga", 0.1675, 0.3358, 0.009], ["Ga", 0.3315, 0.6685, 0.9987], ["Ga", 0.3284, 0.1666, 0.9989], ["Ga", 0.5045, 0.5023, 0.0009], ["Ga", 0.6637, 0.8344, 0.9981], ["Ga", 0.494, 0.9981, 0.9969], ["Ga", 0.6611, 0.3259, 0.9991], ["Ga", 0.8302, 0.6631, 0.0082], ["Ga", 0.8333, 0.1668, 0.9983], ["N", 0.1653, 0.6675, 0.0128], ["N", 0.328, 0.9987, 0.0117], ["N", 0.1594, 0.1627, 0.0132], ["N", 0.3363, 0.5028, 0.0135], ["N", 0.4978, 0.8337, 0.0122], ["N", 0.4969, 0.3314, 0.0132], ["N", 0.6674, 0.6714, 0.0144], ["N", 0.8309, 0.9998, 0.0125], ["N", 0.6649, 0.1616, 0.0123], ["N", 0.8297, 0.495, 0.0132], ["N", 0.9988, 0.8322, 0.0131], ["N", 0.9981, 0.3341, 0.0134], ["Ga", 0.1671, 0.6677, 0.0518], ["Ga", 0.3334, 0.9994, 0.0512], ["Ga", 0.1661, 0.1637, 0.0531], ["Ga", 0.3361, 0.5034, 0.0533], ["Ga", 0.5001, 0.8346, 0.0514], ["Ga", 0.4996, 0.3324, 0.0522], ["Ga", 0.6654, 0.6684, 0.0536], ["Ga", 0.8326, 0.9999, 0.0517], ["Ga", 0.6656, 0.1646, 0.0516], ["Ga", 0.8325, 0.4969, 0.053], ["Ga", 0.0027, 0.8355, 0.0529], ["Ga", 0.9967, 0.3328, 0.0532], ["N", 0.0, 0.5, 0.0656], ["N", 0.1667, 0.8333, 0.0656], ["N", 0.0, 0.0, 0.0656], ["N", 0.1667, 0.3333, 0.0656], ["N", 0.3333, 0.6667, 0.0656], ["N", 0.3333, 0.1667, 0.0656], ["N", 0.5, 0.5, 0.0656], ["N", 0.6667, 0.8333, 0.0656], ["N", 0.5, 0.0, 0.0656], ["N", 0.6667, 0.3333, 0.0656], ["N", 0.8333, 0.6667, 0.0656], ["N", 0.8333, 0.1667, 0.0656], ["Ga", 0.0, 0.5, 0.1052], ["Ga", 0.1667, 0.8333, 0.1052], ["Ga", 0.0, 0.0, 0.1052], ["Ga", 0.1667, 0.3333, 0.1052], ["Ga", 0.3333, 0.6667, 0.1052], ["Ga", 0.3333, 0.1667, 0.1052], ["Ga", 0.5, 0.5, 0.1052], ["Ga", 0.6667, 0.8333, 0.1052], ["Ga", 0.5, 0.0, 0.1052], ["Ga", 0.6667, 0.3333, 0.1052], ["Ga", 0.8333, 0.6667, 0.1052], ["Ga", 0.8333, 0.1667, 0.1052], ["N", 0.1667, 0.6667, 0.1182], ["N", 0.3333, 1.0, 0.1182], ["N", 0.1667, 0.1667, 0.1182], ["N", 0.3333, 0.5, 0.1182], ["N", 0.5, 0.8333, 0.1182], ["N", 0.5, 0.3333, 0.1182], ["N", 0.6667, 0.6667, 0.1182], ["N", 0.8333, 1.0, 0.1182], ["N", 0.6667, 0.1667, 0.1182], ["N", 0.8333, 0.5, 0.1182], ["N", 0.0, 0.8333, 0.1182], ["N", 1.0, 0.3333, 0.1182], ["Ga", 0.1667, 0.6667, 0.1578], ["Ga", 0.3333, 1.0, 0.1578], ["Ga", 0.1667, 0.1667, 0.1578], ["Ga", 0.3333, 0.5, 0.1578], ["Ga", 0.5, 0.8333, 0.1578], ["Ga", 0.5, 0.3333, 0.1578], ["Ga", 0.6667, 0.6667, 0.1578], ["Ga", 0.8333, 1.0, 0.1578], ["Ga", 0.6667, 0.1667, 0.1578], ["Ga", 0.8333, 0.5, 0.1578], ["Ga", 0.0, 0.8333, 0.1578], ["Ga", 1.0, 0.3333, 0.1578], ["N", 0.0, 0.5, 0.1707], ["N", 0.1667, 0.8333, 0.1707], ["N", 0.0, 0.0, 0.1707], ["N", 0.1667, 0.3333, 0.1707], ["N", 0.3333, 0.6667, 0.1707], ["N", 0.3333, 0.1667, 0.1707], ["N", 0.5, 0.5, 0.1707], ["N", 0.6667, 0.8333, 0.1707], ["N", 0.5, 0.0, 0.1707], ["N", 0.6667, 0.3333, 0.1707], ["N", 0.8333, 0.6667, 0.1707], ["N", 0.8333, 0.1667, 0.1707], ["Ga", 0.0, 0.5, 0.2104], ["Ga", 0.1667, 0.8333, 0.2104], ["Ga", 0.0, 0.0, 0.2104], ["Ga", 0.1667, 0.3333, 0.2104], ["Ga", 0.3333, 0.6667, 0.2104], ["Ga", 0.3333, 0.1667, 0.2104], ["Ga", 0.5, 0.5, 0.2104], ["Ga", 0.6667, 0.8333, 0.2104], ["Ga", 0.5, 0.0, 0.2104], ["Ga", 0.6667, 0.3333, 0.2104], ["Ga", 0.8333, 0.6667, 0.2104], ["Ga", 0.8333, 0.1667, 0.2104], ["N", 0.1667, 0.6667, 0.2233], ["N", 0.3333, 1.0, 0.2233], ["N", 0.1667, 0.1667, 0.2233], ["N", 0.3333, 0.5, 0.2233], ["N", 0.5, 0.8333, 0.2233], ["N", 0.5, 0.3333, 0.2233], ["N", 0.6667, 0.6667, 0.2233], ["N", 0.8333, 1.0, 0.2233], ["N", 0.6667, 0.1667, 0.2233], ["N", 0.8333, 0.5, 0.2233], ["N", 0.0, 0.8333, 0.2233], ["N", 1.0, 0.3333, 0.2233], ["H", 0.3333, 1.0, 0.244], ["H", 0.1667, 0.1667, 0.244], ["H", 0.3333, 0.5, 0.244], ["H", 0.5, 0.8333, 0.244], ["H", 0.6667, 0.6667, 0.244], ["H", 0.6667, 0.1667, 0.244], ["H", 0.8333, 0.5, 0.244], ["H", 0.0, 0.8333, 0.244], ["H", 1.0, 0.3333, 0.244], ["Ca", 0.3019, 0.6939, 0.7413], ["O", 0.5653, 0.0116, 0.604], ["O", 0.9687, 0.5944, 0.7464], ["O", 0.1813, 0.8336, 0.6069], ["O", 0.8979, 0.7774, 0.7913], ["Ca", 0.5794, 0.8555, 0.6319], ["La", 0.7114, 0.5504, 0.8746], ["O", 0.9968, 0.4963, 0.963], ["O", 0.4392, 0.1429, 0.7938], ["O", 0.5237, 0.3423, 0.8513], ["O", 0.2874, 0.3999, 0.9281], ["O", 0.9605, 0.8221, 0.8953], ["La", 0.4693, 0.3999, 0.7588], ["O", 0.339, 0.0072, 0.8456], ["O", 0.5467, 0.6614, 0.6581], ["La", 0.5031, 0.3527, 0.9374], ["La", 0.7285, 0.7722, 0.6909], ["O", 0.4506, 0.7206, 0.8331], ["O", 0.1496, 0.3836, 0.8523], ["O", 0.6301, 0.4372, 0.6593], ["O", 0.7189, 0.2102, 0.9016], ["O", 0.4196, 0.1019, 0.6735], ["La", 0.1611, 0.653, 0.933], ["La", 0.9703, 0.6268, 0.8005], ["O", 0.9856, 0.981, 0.9616], ["La", 0.5153, 0.4875, 0.6283], ["O", 0.6074, 0.2974, 0.7484], ["La", 0.3711, 0.5156, 0.6942], ["O", 0.3695, 0.1858, 0.9039], ["O", 0.2912, 0.4219, 0.6478], ["O", 0.0703, 0.0066, 0.8401], ["Ca", 0.5473, 0.7512, 0.8737], ["La", 0.4641, 0.9326, 0.815], ["La", 0.2222, 0.6124, 0.6368], ["O", 0.6068, 0.0872, 0.7192], ["Ca", 0.2984, 0.0019, 0.9362], ["O", 0.5465, 0.5346, 0.9655], ["La", 0.2934, 0.3399, 0.8838], ["O", 0.7404, 0.5399, 0.9212], ["O", 0.4022, 0.4715, 0.801], ["Ca", 0.5131, 0.15, 0.8743], ["O", 0.3824, 0.8455, 0.6455], ["Ca", 0.1444, 0.2045, 0.6344], ["O", 0.8888, 0.1739, 0.7401], ["O", 0.7257, 0.7467, 0.8529], ["Ca", 0.8103, 0.675, 0.75], ["O", 0.0188, 0.616, 0.6519], ["O", 0.1829, 0.7137, 0.8235], ["Ca", 0.8476, 0.1567, 0.6933], ["Ca", 0.4149, 0.0614, 0.7494], ["Ca", 0.9458, 0.9877, 0.7992], ["O", 0.4174, 0.6617, 0.6027], ["La", 0.2903, 0.1734, 0.8202], ["O", 0.2398, 0.6219, 0.687], ["La", 0.2475, 0.5305, 0.8175], ["O", 0.0052, 0.1598, 0.5929], ["O", 0.5921, 0.5296, 0.7191], ["O", 0.6662, 0.8317, 0.9612], ["O", 0.0108, 0.4606, 0.6063], ["Ca", 0.8257, 0.3885, 0.9337], ["O", 0.7051, 0.9094, 0.795], ["La", 0.4549, 0.9038, 0.69], ["La", 0.9101, 0.9681, 0.8733], ["La", 0.0418, 0.6459, 0.6988], ["O", 0.7121, 0.8718, 0.9067], ["La", 0.1554, 0.829, 0.8642], ["O", 0.4789, 0.9922, 0.96], ["La", 0.1771, 0.0248, 0.692], ["O", 0.8596, 0.1788, 0.9612], ["O", 0.0715, 0.1701, 0.6923], ["O", 0.6406, 0.3355, 0.6062], ["La", 0.1178, 0.2234, 0.7401], ["O", 0.1598, 0.0199, 0.6455], ["O", 0.0009, 0.4926, 0.901], ["O", 0.0391, 0.1733, 0.9], ["O", 0.3222, 0.6521, 0.9624], ["O", 0.9598, 0.7953, 0.6846], ["La", 0.831, 0.777, 0.9361], ["O", 0.4992, 0.5535, 0.8927], ["La", 0.8167, 0.4209, 0.6397], ["O", 0.6773, 0.5199, 0.7853], ["La", 0.6694, 0.9447, 0.7494], ["O", 0.8285, 0.3634, 0.6887], ["La", 0.6705, 0.0277, 0.9346], ["O", 0.8038, 0.6709, 0.6087], ["O", 0.8079, 0.861, 0.7335], ["La", 0.9157, 0.34, 0.8685], ["O", 0.6494, 0.1378, 0.8388], ["O", 0.1371, 0.8154, 0.9606], ["O", 0.1511, 0.1563, 0.7834], ["O", 0.2682, 0.4636, 0.7393], ["Ca", 0.0011, 0.7958, 0.6358], ["La", 0.3753, 0.0436, 0.628], ["O", 0.2494, 0.8619, 0.7164], ["La", 0.8315, 0.346, 0.7477], ["O", 0.2873, 0.8449, 0.9016], ["La", 0.0888, 0.2126, 0.9437], ["O", 0.8849, 0.3878, 0.7926], ["O", 0.3302, 0.203, 0.7257], ["O", 0.326, 0.2331, 0.6039], ["O", 0.6492, 0.3076, 0.9631], ["O", 0.504, 0.7563, 0.7182], ["O", 0.3042, 0.1799, 0.9629], ["Ca", 0.4707, 0.6302, 0.9373], ["O", 0.703, 0.9584, 0.6713], ["La", 0.5798, 0.2989, 0.6991], ["La", 0.6344, 0.6841, 0.8095], ["La", 0.6632, 0.3197, 0.8134], ["O", 0.8505, 0.4972, 0.8451], ["O", 0.431, 0.8747, 0.7692]]}, "definitions": "The barrier for holes is the channel's valence edge less the insulator's, and that for electrons is the insulator's conduction edge less the channel's. By our own rule, the glass's valence edge passes over one filled level for every 20 anions, which in oxides usually puts it 0.2 to 0.7 eV under the highest, and with nitrogen can put it further. Its conduction edge passes over up to as many empty levels that are spread over fewer than ten atoms.", "run_times": ["r²SCAN and HSE06 on the channel's crystal (4 atoms): 11 s on 16 vCPUs (Intel Xeon).", "melt, quench and vibrations of the glass with PET-MAD, 6 runs (94 atoms): 1,163 to 2,725 s each on 4 vCPUs (AMD EPYC, Intel Xeon).", "r²SCAN relaxation of the glass in the DFT code, 6 runs (94 atoms): 136 to 873 s each on 16 vCPUs (AMD EPYC, Intel Xeon).", "levels of the glass in the DFT code, once with HSE06 and twice with dielectric-dependent PBE0, 6 runs (94 atoms): 455 to 808 s each on 16 vCPUs (AMD EPYC, Intel Xeon).", "melt and quench of the insulator on the channel with PET-MAD, 10 runs (278 atoms): 1,250 to 2,015 s each on 16 vCPUs (AMD EPYC).", "r²SCAN relaxation of the stack in the DFT code, 10 runs (368 atoms): 431 to 1,624 s each on 16 vCPUs (AMD EPYC, Intel Xeon)."]}